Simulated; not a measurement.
{"formula": "C10H10Br2N6O2Zn", "space_group": "P2_1/m", "property": "effective masses", "method": {"name": "r²SCAN+rVV10 without spin–orbit coupling or phonons, as the bare bands' conductivity masses, averaged over each edge's carriers at 300 K", "program": "The DFT code and BoltzTraP2 26.3.1"}, "notes": ["A carrier's mass is the harmonic mean over directions.", "The distance to the next band is the least at one k-point, among the states within 0.1 eV of the edge.", "Values are capped at 50 mₑ. A heavier mass is only rough, and the interpolation's noise can make it far too light.", "Coordinates of k are in the reciprocal axes of the conventional cell.", "The remaining notes are on the crystal's structure and ground state.", "In a crystal of molecules, the gap in r²SCAN+rVV10 was typically 35 to 45% narrower than by G₀W₀ in our tests."], "structure": {"cell": {"a": 5.384, "b": 18.95, "c": 7.028, "beta": 105.6}, "sites": [["Zn", "2e", 0.1703, 0.25, 0.1773], ["C", "4f", 0.2123, 0.6007, 0.7274], ["C", "4f", 0.3964, 0.6484, 0.7005], ["C", "4f", 0.3767, 0.1342, 0.9754], ["C", "4f", 0.4392, 0.586, 0.048], ["C", "4f", 0.4705, 0.5525, 0.2457], ["O", "4f", 0.3221, 0.0589, 0.6255], ["N", "4f", 0.2328, 0.5697, 0.9009], ["N", "4f", 0.2693, 0.5166, 0.2707], ["N", "4f", 0.4009, 0.1654, 0.1498], ["H", "4f", 0.0461, 0.5885, 0.6055], ["H", "4f", 0.1048, 0.5119, 0.1608], ["H", "4f", 0.2141, 0.1489, 0.8534], ["H", "4f", 0.2846, 0.0095, 0.4015], ["H", "4f", 0.3803, 0.6738, 0.5593], ["Br", "2e", 0.1623, 0.25, 0.5074], ["Br", "2e", 0.8201, 0.25, 0.8969]], "relaxed_in": "r²SCAN+rVV10", "starting_structure": "a measured one from the Crystallography Open Database"}, "values": {"electron_mass_mₑ": 3.2, "electron_masses_by_direction_mₑ": {"along b": 2.1, "along c": 2.2, "normal to the bc plane": "over 50"}, "electron_density_of_states_mass_mₑ": 5.5, "effective_density_of_conduction_states_at_300_K_per_cm3": 3.2e+20, "conduction_bottom_at": "near k = (0.26, 0, 0)", "distance_to_the_next_conduction_band_eV": 0.0, "hole_mass_mₑ": 4.6, "hole_masses_by_direction_mₑ": {"at 11° from the normal to the ab plane": 1.8, "at 11° from a": 10, "along b": "over 50"}, "hole_density_of_states_mass_mₑ": 7.3, "effective_density_of_valence_states_at_300_K_per_cm3": 5e+20, "valence_top_at": "zone-boundary point k = (0.5, 0, −0.5)", "distance_to_the_next_valence_band_eV": 0.0}, "ground_state": {"method": "r²SCAN+rVV10", "program": "dft", "energy_above_hull_meV_per_atom": 192, "magnetic_order": "none"}, "notes_on_the_results": {"notes": ["Electrons, whose edge lies at a point near k = (0.26, 0, 0): 2.06 mₑ along b, 2.24 along c and 110 normal to the bc plane, with a harmonic mean of 3.18. Their density-of-states mass, with all bands and valleys, is 5.47 mₑ. At the edge's own wavevector, the next band lies 0.15 eV higher. Among the states within 0.1 eV of the edge, that vertical distance falls to zero.", "Holes, whose edge lies at the zone-boundary point k = (0.5, 0, −0.5): 1.84 mₑ at 11° from the normal to the ab plane, 10.0 at 11° from a and 730 along b, with a harmonic mean of 4.65. Their density-of-states mass, with all bands and valleys, is 7.34 mₑ. Two bands meet at the edge, to within 5 meV.", "The remaining notes are on the crystal's structure and ground state.", "Its volume ends 7% smaller than in the measured structure from which it began. The calculation leaves out thermal and zero-point expansion."], "on_the_method": {"known_error": "We have no test on crystals of molecules or on bands as narrow as its electrons' and holes', whose masses depend strongly on the functional, and whose real carriers often hop as small polarons."}}, "run_times": {"this_property": ["r²SCAN+rVV10 single point with band energies, 7 runs (62 atoms, 16 k-points): from 6 s (bands at 1 k-point) to 3.4 min (bands at 320 k-points) on 16 vCPUs, summing to 9.8 min.", "BoltzTraP2, band interpolation and Boltzmann transport (62 atoms, 12 bands, 709 irreducible k-points): 22 s on 4 vCPUs (AMD EPYC).", "Together these used 2.6 vCPU-hours."]}}